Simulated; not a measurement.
{"formula": "HfCoIn", "space_group": "P-62m", "property": "Bader charges", "method": {"name": "r²SCAN, with Bader's analysis of the density", "program": "our DFT code", "known_error": "In our tests on over 100 crystals, our DFT code's and VASP's mean charges of an element differed by 0.01 e in the median, and by about 0.3 e at most, in perchlorates, where our DFT code's match a calculation with all the electrons."}, "notes": ["Sites are numbered by element in the order of the structure's list, and are given only where an element's atoms differ by 0.05 e or more.", "A Bader charge is not an oxidation state: in a salt it's usually smaller, and in an alloy it also counts how the atoms share the space.", "Our own script averages the atoms' charges, and gives any maximum of the density on a bond between two like atoms of a non-metal or metalloid to those atoms.", "Electrons between the atoms, as in an electride, count as an atom's unless the density has a maximum there.", "The values leave out spin–orbit coupling.", "The remaining notes are on the crystal's structure and ground state.", "r²SCAN puts the magnetic metals Cr, Fe and Co too low in energy beside many of their compounds, so one that has been made can seem unstable, most of all where that element is among its competing phases.", "r²SCAN can give a metal moments that are too large, or that the real one lacks, and can choose the wrong order."], "caution": "The crystal's structure or ground state is in some doubt; see the notes after the results.", "values": {"mean_charges_e": {"Hf": 1.43, "Co": -1.11, "In": -0.32}, "charges_of_unlike_sites_e": {"Co1": -0.83, "Co2": -1.25}, "mean_basin_volumes_Å3": {"Hf": 15.0, "Co": 17.3, "In": 19.6}}, "structure": {"cell": {"a": 7.35, "c": 3.324}, "sites": [["Hf", "3f", 0.3975, 0, 0], ["Co", "1a", 0, 0, 0], ["Co", "2d", "1/3", "2/3", 0.5], ["In", "3g", 0.7311, 0, 0.5]], "relaxed_in": "r²SCAN", "starting_structure": "a calculated one from the Alexandria database"}, "ground_state": {"method": "r²SCAN", "program": "our DFT code", "energy_above_hull_meV_per_atom": 81, "magnetic_order": "ferrimagnetic", "kind_of_order_is_decided_in_this_method": false}, "notes_on_the_results": {"notes": ["The remaining notes are on the crystal's structure and ground state.", "Another structure of this formula, one from Alexandria in space group Cmcm, lies 10 meV per atom below the crystal.", "The magnetic order is undecided, since most of the net moment is that of Co spins, alone or in chains or layers, on which the other spins' couplings largely cancel, and no order was obtained that differs only in that these alternate."]}, "run_times": {"this_property": ["Our DFT code, r²SCAN single point with Bader charges (9 atoms, 735 k-points, spin-polarised): 75 s on 16 vCPUs (Intel Xeon)."]}}